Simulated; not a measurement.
{"formula": "SmPd2Al3", "space_group": "P6/mmm", "property": "electron–phonon coupling and superconductivity", "method": {"name": "Harmonic phonons and their coupling to the electrons by linear response in r²SCAN, without spin–orbit coupling, and then the isotropic Eliashberg equations, with an assumed μ* of 0.13, the conventional value (arXiv:cond-mat/9604124), which we take at the phonons' root mean square energy", "program": "our DFT code", "known_error": "In our tests on 39 superconductors it gave 0.3 to 5.5 times the measured transition temperature, and typically 1.3 times, on 20 its λ was typically 1.5 times the value inferred from experiment, and a few metals that hardly superconduct, or don't, got transitions of up to 12 K, but no crystal in those tests has 4f moments."}, "notes": ["The mesh of phonons stands for a supercell 13 Å wide. The electrons' smearing of 0.4 eV, with which the phonons were calculated, can hide a weak charge-density wave. For the sums over the Fermi surface, the phonons and their coupling were interpolated onto a much denser mesh.", "The 4f moments of Sm, which would break the pairs and could remove any transition, are left out.", "Our own script gets the gap at 0 K, which is Δ and not 2Δ, from the isotropic transition by Mitrović's fit, the coherence length from that gap, and the penetration depth from λ and the plasma energy, as means over directions for a crystal without defects.", "The remaining notes are on the crystal's structure and ground state.", "Sm is calculated as trivalent, with its 4f electrons held in the core, so their moment and levels are left out. Its PAW file is pslibrary's, regenerated with an added f projector that was set by agreement with VASP."], "caution": "Some of these results are doubtful; see the notes after them.", "values": {"electron_phonon_coupling_lambda": 0.42, "lambda_by_the_element_that_moves": {"Sm": 0.11, "Pd": 0.16, "Al": 0.15}, "three_lowest_branches_share_of_lambda_percent": 29, "most_strongly_coupled_share_of_the_zone_that_gives_half_of_lambda_percent": 43, "superconducting_temperature_without_4f_moments_K": 0.43, "superconducting_temperature_at_other_mu_star_without_4f_moments_K": {"0.10": 0.92, "0.16": 0.16}, "superconducting_temperature_anisotropic_without_4f_moments_K": 0.68, "superconducting_temperature_by_mcmillans_formula_without_4f_moments_K": 0.49, "superconducting_temperature_by_allen_and_dynes_formula_without_4f_moments_K": 0.5, "superconducting_gap_without_4f_moments_meV": 0.065, "london_penetration_depth_without_4f_moments_nm": 43, "coherence_length_without_4f_moments_nm": 1600, "sommerfeld_coefficient_with_phonon_enhancement_mJ_per_K2_per_mol_of_formula_units": 7.9, "states_of_both_spins_at_fermi_level_per_eV_per_atom": 0.39, "plasma_energy_eV": 5.5, "root_mean_square_fermi_speed_1e6_m_per_s": 0.72, "coupling_weighted_logarithmic_mean_phonon_energy_meV": 16, "coupling_weighted_root_mean_square_phonon_energy_meV": 20, "lambda_times_mean_square_phonon_energy_meV2": 170, "phonon_energy_below_which_half_of_lambda_lies_meV": 14, "highest_phonon_energy_meV": 55}, "structure": {"cell": {"a": 5.409, "c": 4.213}, "sites": [["Sm", "1a", 0, 0, 0], ["Pd", "2c", "1/3", "2/3", 0], ["Al", "3g", 0.5, 0, 0.5]], "relaxed_in": "r²SCAN", "starting_structure": "a measured one from the Crystallography Open Database"}, "ground_state": {"method": "r²SCAN", "program": "our DFT code", "energy_above_hull_meV_per_atom": 0, "magnetic_order_without_4f_moments": "none"}, "notes_on_the_results": {"notes": ["The anisotropic transition temperature is from equations that let the gap vary over the Fermi surface, and follow the density of states away from the Fermi level. At a quarter of that temperature, the middle 90% of the states at the Fermi level have gaps of 0.027 to 0.128 meV, a spread of 114% of their mean. With a transition under 1 K, that spread is unsure, and isn't among the values.", "With an eighth of the points on the mesh for the Fermi surface, λ comes out within 1%, and the transition within 0.1 K. The full mesh's density of states is within 3% of the converged one. The phonons' own mesh wasn't refined. The phonons were calculated directly at none of the wavevectors that would double the primitive cell, so an instability there could be missed."]}, "run_times": {"this_property": ["Our DFT code, r²SCAN single point, 2 runs (6 atoms): 2 s (150 k-points) and 5 s (972 k-points) on 4 vCPUs (AMD EPYC 9R45).", "Our DFT code, r²SCAN relaxation (6 atoms, 441 k-points, 4 steps): 7 s on 4 vCPUs (AMD EPYC 9R45).", "Our DFT code, r²SCAN DFPT electron–phonon coupling with its ground state, Boltzmann resistivity and Eliashberg equations (6 atoms, 9×9×9 k-mesh, 3×3×3 q-mesh, 20×20×20 fine k- and q-mesh): 3.0 min on 60 vCPUs (AMD EPYC).", "Together these used 3.0 vCPU-hours."]}}